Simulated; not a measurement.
{"formula": "C6H8N2", "space_group": "P2_1/c", "property": "effective masses", "method": {"name": "r²SCAN+rVV10 without spin–orbit coupling or phonons, as the bare bands' conductivity masses, averaged over each edge's carriers at 300 K", "program": "The DFT code and BoltzTraP2 26.3.1", "known_error": "We have no test on crystals of molecules, whose masses depend strongly on the functional, and whose real carriers often hop as small polarons."}, "notes": ["A carrier's mass is the harmonic mean over directions.", "The distance to the next band is the least at one k-point, among the states within 0.1 eV of the edge.", "Coordinates of k are in the reciprocal axes of the conventional cell.", "The remaining notes are on the crystal's structure and ground state.", "In a crystal of molecules, the gap in r²SCAN+rVV10 was typically 35 to 45% narrower than by G₀W₀ in our tests."], "caution": "The crystal's structure or ground state is in some doubt; see the notes after the results.", "structure": {"cell": {"a": 5.441, "b": 4.861, "c": 10.626, "beta": 106.1}, "sites": [["C", "4e", 0.0217, 0.0473, 0.125], ["C", "4e", 0.1771, 0.1869, 0.0612], ["C", "4e", 0.3709, 0.1078, 0.631], ["H", "4e", 0.0433, 0.0863, 0.2284], ["H", "4e", 0.333, 0.594, 0.0845], ["H", "4e", 0.3717, 0.0901, 0.7334], ["H", "4e", 0.4383, 0.6678, 0.8735], ["N", "4e", 0.1533, 0.1368, 0.9345]], "relaxed_in": "r²SCAN+rVV10", "starting_structure": "a measured one from the Crystallography Open Database"}, "values": {"electron_mass_mₑ": 2.1, "electron_masses_by_direction_mₑ": {"along b": 1.2, "at 2° from the normal to the bc plane": 3.0, "at 2° from c": 3.9}, "electron_density_of_states_mass_mₑ": 2.1, "effective_density_of_conduction_states_at_300_K_per_cm3": 7.7e+19, "conduction_bottom_at": "Γ", "distance_to_the_next_conduction_band_eV": 0.0, "hole_mass_mₑ": 2.0, "hole_masses_by_direction_mₑ": {"at 19° from c": 1.3, "along b": 2.6, "at 19° from the normal to the bc plane": 3.5}, "hole_density_of_states_mass_mₑ": 2.0, "effective_density_of_valence_states_at_300_K_per_cm3": 7.4e+19, "valence_top_at": "zone-boundary point k = (0.5, 0, 0)", "distance_to_the_next_valence_band_eV": 0.24}, "ground_state": {"method": "r²SCAN+rVV10", "program": "dft", "energy_above_hull_meV_per_atom": 165, "magnetic_order": "none"}, "notes_on_the_results": {"notes": ["The remaining notes are on the crystal's structure and ground state.", "Its volume ends 9% smaller than in the measured structure from which it began. The calculation leaves out thermal and zero-point expansion.", "Another structure of this formula, a measured one (COD 2236849) in space group P2_1/c too, made of separate C₆H₈N₂ molecules whose atoms are bonded differently, lies 43 meV per atom below the crystal."]}, "run_times": {"this_property": ["r²SCAN+rVV10 single point with band energies, 5 runs (32 atoms, 40 k-points): from 8 s (bands at 60 k-points) to 16 s (bands at 320 k-points) on 16 vCPUs (AMD EPYC), summing to 58 s.", "BoltzTraP2, band interpolation and Boltzmann transport (32 atoms, 4 bands, 563 irreducible k-points): 6 s on 4 vCPUs (AMD EPYC).", "Together these used 16 vCPU-minutes."]}}